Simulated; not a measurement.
{"formula": "BeF2", "space_group": "P3_121", "property": "Seebeck coefficient against doping and temperature", "of": {"carriers": "electrons"}, "method": {"name": "Boltzmann equation at a constant relaxation time, on r²SCAN's bands with spin–orbit coupling", "program": "The DFT code and BoltzTraP2 26.3.1", "known_error": "In our only tests with gaps over 1 eV in r²SCAN, on three oxides and TiCoSb, whose gaps reach 2.2 eV, it fell short of all 14 measured coefficients, typically by a third."}, "notes": ["BoltzTraP2 interpolated the bands from 87 k-points that symmetry leaves distinct, and misses further points near the edges by about 1 meV.", "Each mass is that of one parabolic band with as many electrons and the same conductivity or Seebeck coefficient.", "The values without an axis are for grains of all orientations side by side.", "While one sign of carrier conducts, the coefficient depends on how the relaxation time changes with energy, and not on its length. The second set of values has scattering in proportion to the density of states, which in doped crystals missed measurements by more, nearly always falling short, and sometimes had the wrong sign.", "The highest power factor is sought among the dopings of 10¹⁷ to 10²¹ per cm³ that give the coefficient the carriers' own sign, and leave the Fermi level within 0.5 eV of the gap.", "Doping only moves the Fermi level in the static crystal's bands, which is crude at 10²¹ per cm³. Phonon drag and polarons are left out, and whether the crystal can be so doped or so heated isn't calculated.", "The remaining notes are on the crystal's structure and ground state.", "The gap of a halide in r²SCAN is typically 25 to 35% too narrow, by our tests."], "caution": "Some of these results are doubtful; see the notes after them.", "values": {"net_doping_per_cm3": [1e+18, 1e+19, 1e+20, 1e+21], "seebeck_coefficient_microvolt_per_K": {"300 K": [-438, -245, -87, null], "600 K": [-528, -331, -149, null], "900 K": [-580, -383, -194, null]}, "seebeck_coefficient_with_scattering_by_density_of_states_microvolt_per_K": {"300 K": [-388, -200, -61, null], "600 K": [-481, -286, -113, null], "900 K": [-534, -337, -153, null]}, "seebeck_coefficient_by_axis_microvolt_per_K": {"a": {"300 K": [-437, -244, -86, null], "600 K": [-528, -331, -149, null], "900 K": [-580, -383, -194, null]}, "c": {"300 K": [-438, -245, -87, null], "600 K": [-528, -331, -150, null], "900 K": [-580, -383, -194, null]}}, "conductivity_over_relaxation_time_1e18_per_ohm_m_s": {"300 K": [0.043, 0.43, 4.3, null], "600 K": [0.043, 0.42, 4.2, null], "900 K": [0.042, 0.42, 4.2, null]}, "conductivity_over_relaxation_time_by_axis_1e18_per_ohm_m_s": {"a": {"300 K": [0.043, 0.43, 4.2, null], "600 K": [0.042, 0.42, 4.2, null], "900 K": [0.042, 0.42, 4.1, null]}, "c": {"300 K": [0.043, 0.43, 4.3, null], "600 K": [0.043, 0.43, 4.3, null], "900 K": [0.042, 0.42, 4.2, null]}}, "fermi_level_above_the_conduction_band_bottom_eV": {"300 K": [-0.07, 0.0, 0.12, null], "600 K": [-0.19, -0.06, 0.1, null], "900 K": [-0.33, -0.15, 0.07, null]}, "conductivity_mass_in_electron_masses": {"300 K": [0.65, 0.66, 0.66, null], "600 K": [0.66, 0.66, 0.67, null], "900 K": [0.67, 0.67, 0.68, null]}, "seebeck_mass_in_electron_masses": {"300 K": [0.65, 0.65, 0.65, null], "600 K": [0.65, 0.65, 0.65, null], "900 K": [0.65, 0.65, 0.66, null]}, "highest_power_factor_over_relaxation_time_1e10_W_per_m_K2_s": {"300 K": 3.4, "600 K": 9.5, "900 K": 17}, "doping_at_that_power_factor_per_cm3": {"300 K": 5e+19, "600 K": 1e+20, "900 K": 2e+20}, "seebeck_coefficient_at_that_power_factor_microvolt_per_K": {"300 K": -129, "600 K": -131, "900 K": -132}, "gap_of_these_bands_eV": 9.43}, "structure": {"cell": {"a": 4.68, "c": 5.139}, "sites": [["Be", "3a", 0.4631, 0, "1/3"], ["F", "6c", 0.1339, 0.7213, 0.4441]], "relaxed_in": "r²SCAN", "starting_structure": "a measured one from the Crystallography Open Database"}, "ground_state": {"method": "r²SCAN", "program": "dft", "energy_above_hull_meV_per_atom": 0, "magnetic_order": "none"}, "notes_on_the_results": {"notes": ["The bands have a gap of 9.43 eV, against a gap of 9.43 eV without spin–orbit coupling.", "Within 0.3 eV of their bottom, the conduction bands have minima at Γ (one valley).", "A null Seebeck coefficient at one doping is where the Fermi level would lie over 0.5 eV beyond the gap, which wasn't calculated."]}, "run_times": {"this_property": ["r²SCAN+SOC single point with band energies, 2 runs (9 atoms, 5×5×5 k-mesh, bands at 62 k-points): 8 s each on 16 vCPUs (AMD EPYC).", "r²SCAN+SOC single point with band energies (9 atoms, 5×5×5 k-mesh, bands at 3 k-points): 9 s on 4 vCPUs (AMD EPYC).", "BoltzTraP2, band interpolation and Boltzmann transport (9 atoms, 20 bands, 87 irreducible k-points): 14 s on 4 vCPUs (AMD EPYC).", "BoltzTraP2, band interpolation and search for valleys (9 atoms, 20 bands, 87 irreducible k-points): 4 s on 4 vCPUs (AMD EPYC).", "Together these used 6.1 vCPU-minutes."]}}